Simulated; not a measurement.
{"formula": "LuFe6Ge6", "space_group": "P6/mmm", "property": "relaxed structure and formation energy", "method": {"name": "r²SCAN", "program": "dft", "known_error": "On magnetic metals in our tests, it missed measured formation enthalpies by 0.08 eV per atom and volumes by 2% on average. Its competing phases and elements may have used one too. Put on one zero, their energies agreed within 0.13 meV per atom in nine of ten, but about one magnetic run in fifty ended in another state."}, "notes": ["A learned potential took the relaxation's first steps, and DFT finished it. No distortion of lower symmetry was looked for, except any that an order of spins or orbitals brings, so the crystal may be unstable against one.", "The hull is built from a list of measured and predicted phases of these elements, in the same method. Most of those were relaxed by a learned potential and then loosely by DFT, which in a few left the potential's cell as it was.", "In our tests the cohesive energies of 22 transition metals missed by 0.4 eV per atom on average, and a compound carries its elements' errors in proportion.", "The states at the Fermi level are averaged over about 0.1 eV.", "A label such as Ge1 counts that element's sites, in the structure's order.", "The formation energy is relative to hcp Lu (ferromagnetic in r²SCAN, unlike the real metal; the moments lower it by about 25 meV per atom), ferromagnetic bcc Fe and diamond Ge.", "r²SCAN puts the magnetic metals Cr, Fe and Co too low in energy beside many of their compounds, so one that has been made can seem unstable, most of all where that element is among its competing phases. In our tests, the formation energies of CoSb, Co₂P, Zr₂Co, HfCo₂, FeGe, FeSi and Cr₃Si lay about 0.1 to 0.2 eV per atom above measured ones, but those of Pt's alloys with Cr or Fe (CrPt₃, FePt, FePt₃ and Fe₃Pt) lay about as far below.", "r²SCAN can give a metal moments that are too large, or that the real one lacks, and can choose the wrong order."], "structure": {"cell": {"a": 5.096, "c": 8.133}, "sites": [["Lu", "1a", 0, 0, 0], ["Fe", "6i", 0.5, 0, 0.2497], ["Ge", "2c", "1/3", "2/3", 0], ["Ge", "2d", "1/3", "2/3", 0.5], ["Ge", "2e", 0, 0, 0.3444]], "relaxed_in": "r²SCAN", "before_relaxation": {"source": "a calculated one from the Materials Project", "space_group": "P6/mmm", "cell": {"a": 5.086, "c": 8.174}, "sites": [["Lu", "1a", 0, 0, 0], ["Fe", "6i", 0.5, 0, 0.2494], ["Ge", "2c", "1/3", "2/3", 0], ["Ge", "2d", "1/3", "2/3", 0.5], ["Ge", "2e", 0, 0, 0.3457]]}}, "values": {"formation_energy_eV_per_atom": -0.207, "energy_above_hull_meV_per_atom": 0, "cohesive_energy_eV_per_atom": 4.48, "band_gap_eV": 0.0, "states_at_fermi_level_per_eV_per_atom": 0.39, "unenhanced_sommerfeld_coefficient_mJ_per_K2_per_mol_of_atoms": 0.91, "density_g_per_cm3": 8.59, "volume_Å3_per_atom": 14.07, "magnetic_order": "antiferromagnetic", "kind_of_order_is_decided_in_this_method": true, "net_moment_μB_per_formula_unit": 0.0, "dimensions_of_bonding": 3, "is_polar": false, "nearest_neighbours_Å": {"Fe–Ge": 2.51, "Ge–Ge": 2.53, "Lu–Ge": 2.8}, "neighbours": {"Lu": "8 Ge (2 at 2.80 and 6 at 2.94 Å) and 12 Fe at 3.26 Å", "Fe": "6 Ge (4 at 2.51 and 2 at 2.66 Å), 4 Fe at 2.55 Å and 2 Lu at 3.26 Å", "Ge1": "6 Fe at 2.51 Å, 3 Lu at 2.94 Å and 3 Ge at 2.94 Å", "Ge2": "6 Fe at 2.51 Å and 3 Ge at 2.94 Å", "Ge3": "1 Ge at 2.53 Å, 6 Fe at 2.66 Å and 1 Lu at 2.80 Å"}, "lowest_mixture_of_other_formulas": [{"formula": "Fe3Ge", "space_group": "Pm-3m", "share_of_atoms": 0.41, "formation_energy_eV_per_atom": -0.075, "structure_is_from": "the Materials Project"}, {"formula": "LuFe2Ge2", "space_group": "I4/mmm", "share_of_atoms": 0.385, "formation_energy_eV_per_atom": -0.419, "structure_is_by_analogy": true}, {"formula": "Ge", "share_of_atoms": 0.205}], "energy_above_that_mixture_meV_per_atom": -15}, "measured": ["The measured magnetic order is antiferromagnetic, on a polycrystal (quoted by Avila et al., arXiv:cond-mat/0508507, 2005).", "A real order can be non-collinear, or repeat over a longer distance than any of the few arrangements that are calculated."], "notes_on_the_results": {"notes": ["Another structure of this formula, one built by analogy with a form of HoFe₆Ge₆, in space group Cmcm, lies 1 meV per atom above the crystal, which counts as a tie, and has nearly the same volume.", "The relaxed crystal is itself among the listed phases, one from the Materials Project, and the Materials Project or the COD lists a sample in its space group."]}, "run_times": {"relaxation_and_ground_state": ["r²SCAN single point, 5 runs (13 atoms): from 13 s (320 k-points, light settings) to 28 s (320 k-points, spin-polarised, light settings) on 4 vCPUs (AMD EPYC), summing to 1.7 min.", "r²SCAN single point, 14 runs (spin-polarised): from 8 s (13 atoms, 8×8×8 k-mesh, light settings) to 67 s (26 atoms, 256 k-points, light settings) on 16 vCPUs (AMD EPYC), summing to 5.8 min.", "r²SCAN relaxation, 3 runs (13 atoms, 320 k-points, spin-polarised): from 16 s (6 steps) to 1.8 min (8 steps) on 16 vCPUs (AMD EPYC), summing to 2.4 min.", "r²SCAN single point with band energies (13 atoms, 600 k-points, bands at 125 k-points, spin-polarised): 51 s on 16 vCPUs (AMD EPYC).", "Together these used 2.5 vCPU-hours."]}}